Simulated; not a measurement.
{"formula": "CuTiSn2S5", "space_group": "Cmc2_1", "property": "surface energy and work function", "of": {"face": "(0 1 0)", "termination": "Sn, with S at 0.35 Å, S at 2.62 Å, TiS at 2.87 Å and Sn at 4.65 Å beneath it as cut"}, "method": {"name": "r²SCAN+rVV10 on a slab", "program": "dft", "known_error": "In our r²SCAN tests, work functions were 0.2 eV too low on average and up to 0.7 (37 faces of 16 crystals), and five elements' mean surface energies within 21% of measurement; compounds' are untested."}, "notes": ["The surface stress is rough: in our test on one face of a metal, it went from 0.8 to 1.9 N/m with the mesh and the thickness.", "The cut isn't flat, but goes round some atoms.", "The cut breaks 9.0 Sn–S (2.90 Å) bonds per nm², besides 4.5 Sn–S (3.20 Å) contacts, for the two new faces together.", "The slab is bare and stoichiometric. A learned potential (PET-OMat) chose its cut and starting positions, from which r²SCAN+rVV10 relaxed it, with its middle held. A reconstruction may have been missed, and no other thickness was tried.", "The values leave out spin–orbit coupling."], "caution": "The crystal's structure or ground state is in some doubt; see the notes after the results.", "values": {"surface_energy_J_per_m2": 0.55, "work_function_eV": 5.11, "tensile_surface_stress_averaged_over_directions_N_per_m": 0.7, "outer_atoms_move_out_from_slab_middle_A": {"Sn": -0.11}}, "structure": {"cell": {"a": 3.623, "b": 16.453, "c": 12.204}, "sites": [["Cu", "4a", 0, 0.0812, 0], ["Ti", "4a", 0, 0.2918, 0.4323], ["Sn", "4a", 0, 0.3841, 0.795], ["Sn", "4a", 0, 0.3983, 0.17], ["S", "4a", 0, 0.0181, 0.1652], ["S", "4a", 0, 0.1372, 0.4399], ["S", "4a", 0, 0.2116, 0.06], ["S", "4a", 0, 0.225, 0.7873], ["S", "4a", 0, 0.4345, 0.3901]], "relaxed_in": "r²SCAN+rVV10", "starting_structure": "a calculated one from the Alexandria database", "slab": {"atoms": 36, "thickness_A": 16.5, "surface_cell": {"a": 3.62, "b": 12.2, "gamma": 90.0}}}, "ground_state": {"method": "r²SCAN+rVV10", "program": "dft", "energy_above_hull_meV_per_atom": 79, "magnetic_order": "none"}, "notes_on_the_results": {"notes": ["Another cut of this face gives 0.4 J/m².", "The remaining notes are on the crystal's structure and ground state.", "The crystal's relaxation moved far from the starting structure.", "The crystal's strongest bonds, judged by their lengths, formed layers before its relaxation, and now form a three-dimensional network."]}, "run_times": {"this_property": ["The learned potential PET-OMat, first guess at the structure, which DFT may not use (18 atoms): 9 s on 4 vCPUs (AMD EPYC).", "The learned potential PET-OMat, screening and relaxations of candidate slabs, 4 runs: from 45 s (at most 112 atoms, 1 face) to 7.1 min (at most 112 atoms, 14 faces) on 16 vCPUs (AMD EPYC), summing to 11 min.", "r²SCAN+rVV10 relaxation in a fixed cell, 6 runs (cell with vacuum): from 54 s (18 atoms, 50 k-points, 8 steps) to 4.5 min (36 atoms, 30 k-points, 12 steps) on 16 vCPUs (Intel Xeon), summing to 12 min.", "r²SCAN+rVV10 single point, 9 runs: from 59 s (18 atoms, 105 k-points, cell with vacuum) to 2.3 min (18 atoms, 630 k-points) on 16 vCPUs (Intel Xeon), summing to 15 min.", "Together these used 10 vCPU-hours.", "These runs were for 6 cuts of its faces together."]}}